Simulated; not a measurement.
{"formula": "AuGeAs", "space_group": "C2", "property": "point defect", "of": {"defect": "Ge vacancy"}, "method": {"name": "r²SCAN supercell at one k-point, searched from several starting structures in PBEsol, corrected for its size, and set against HSE06's band edges", "program": "VASP 6.6.1, with our DFT code for the band edges and the permittivity, and pydefect 0.10.1 for the correction"}, "notes": ["Charges from +2 to −4 were calculated, in a supercell of 48 atoms whose images lie 9.8 Å apart. There, at one mean-value k-point, away from Γ, VASP relaxed 28 defect structures with PBEsol, and then, with r²SCAN, the best at each charge that the defect held. A relaxation stops, often at its first step in the second functional, once it is predicted to gain under 4 meV more in the first or 8 meV in the second, and that gain is counted. One that runs out of steps may have up to 50 meV left. The size correction (after Kumagai and Oba) uses a static permittivity of 16 to 35 by axis.", "At the higher charges, the vacancy's holes can bond the anions around it in many ways. So further starting structures brought those anions together, or moved one towards the empty site. The most promising new structures, if any, were also relaxed in r²SCAN, and count where it finds them clearly lower. A still lower one isn't ruled out."], "caution": "Some of these results are doubtful; see the notes after them.", "structure": {"cell": {"a": 7.51, "b": 6.267, "c": 6.338, "beta": 118.85}, "sites": [["Au", "4c", 0.2486, 0, 0.2468], ["Ge", "4c", 0.1858, 0.3693, 0.0791], ["As", "4c", 0.1853, 0.1255, 0.5851]], "relaxed_in": "r²SCAN", "starting_structure": "a calculated one from the Materials Project"}, "values": {"host_band_gap_eV": 0.45, "stable_charges": [0, -1], "further_charges_may_be_stable": true, "transition_levels": [{"charges": "0/-1", "above_valence_band_eV": 0.4, "below_conduction_band_eV": 0.05}], "formation_energy_with_fermi_level_at_valence_band_top_eV": {"0": 1.96, "-1": 2.36, "-2": 2.87, "-3": 3.74, "-4": 4.7}, "formation_energy_with_fermi_level_in_mid_gap_eV": 1.96, "growth_for_these_energies": {"favours_the_defect": "most", "chemical_potentials_from_elements_at_0_K_eV": {"Ge": -0.2}, "in_equilibrium_with": ["elemental Au", "solid Au₂As₃ (structure by analogy)"]}, "opposite_growth": {"chemical_potentials_from_elements_at_0_K_eV": {"Ge": 0.0}, "in_equilibrium_with": ["elemental Ge"], "adds_to_formation_energy_eV": 0.21}, "unpaired_electrons": {"0": 0, "-1": 1}}, "ground_state": {"method": "r²SCAN", "program": "our DFT code", "energy_above_hull_meV_per_atom": 36, "magnetic_order": "none"}, "notes_on_the_results": {"notes": ["Aligned by the mean electrostatic potential, HSE06's valence-band top lies 0.10 eV below r²SCAN's, and its conduction-band bottom 0.10 eV above r²SCAN's, whose gap is 0.26 eV with the supercell's settings. These values leave out spin–orbit coupling, which hardly changes the ground state's gap. Unless it is said below, a deep level stays put while those edges move, so its depth changes by that edge's shift.", "At a charge of −1, with one unpaired electron and 44% of the atoms' spin on four As and two Au, one Ge atom nearby moves 1.3 Å, to lie between two empty sites, and then has 4 Au at 2.74 to 2.82 Å and 2 As at 2.76 to 2.79 Å. At a charge of 0, one Ge atom nearby moves 1.2 Å, to lie between two empty sites, and then has 4 Au at 2.77 to 2.80 Å and 2 As at 2.78 Å.", "The closed shell at a charge of −2 didn't come out stable, but may be, since in r²SCAN the size correction and the valence-band top's move to HSE06's come to over two thirds of its level's height.", "At a charge of −2, −3 and −4, where it isn't stable, the last carriers may be the band's own, which only so small a cell holds near the defect. The level (0/−1) lies inside r²SCAN's own conduction band, and would leave the gap if it moved with that edge to HSE06's. The level (0/−1) lies so near the conduction-band bottom that the charge −1 may not be stable. Only the nearest neighbours are listed, so longer bonds may be left out.", "The remaining notes are on the crystal's structure and ground state.", "The crystal lies 36 meV per atom above another structure of this formula, one from our own calculations in space group Cc.", "In r²SCAN, a gap as narrow as this crystal's is often half the real one, or less."], "on_the_method": {"known_error": "This sort of defect wasn't checked systematically, but donors' levels deeper than 0.1 eV were 0.4 eV from measured ones on average, and anion vacancies' 0.6 eV; formation energies were 0.5 eV off for Schottky and Frenkel pairs, nearly all in halides, and a like calculation of neutral oxygen vacancies was 0.8 eV off."}}, "run_times": {"this_property": ["Our DFT code, r²SCAN single point (6 atoms, 75 k-points): 8 s on 4 vCPUs (AMD EPYC).", "Our DFT code, HSE06 single point with band energies, 4 runs (6 atoms, 147 k-points): from 3.0 min (bands at 9 k-points) to 5.5 min (bands at 17 k-points) on 16 vCPUs (AMD EPYC), summing to 18 min.", "Our DFT code, r²SCAN single point with band energies (6 atoms, 144 k-points, bands at 4 k-points): 12 s on 4 vCPUs (AMD EPYC).", "Our DFT code, r²SCAN DFPT Γ-point phonons, permittivity and Born charges with their ground state (6 atoms, 300 k-points, 1,690-point k-mesh for the density and further k-points of its own for the field's response): 3.8 min on 16 vCPUs (AMD EPYC).", "pydefect, finite-size charge corrections, 25 runs: 2 to 3 s each on 4 vCPUs, summing to 57 s.", "Its runs, timed or not, include those on the perfect crystal, and any on an element, but not those behind its hull of competing phases."]}}